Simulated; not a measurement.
{"formula": "InGeTe3", "space_group": "R-3", "property": "infrared spectrum", "method": {"name": "r²SCAN+rVV10, from the harmonic vibrations at Γ and the Born charges, with the response to a field in r²SCAN", "program": "dft", "known_error": "In our tests of r²SCAN on 200 measured infrared and Raman lines of 41 crystals, half of the frequencies were within 1.6% and nine in ten within 7%, soft ones worst, but no intensity was compared with a measurement."}, "notes": ["By symmetry, the optical modes are 5Ag + 5Eg, seen in Raman spectra alone; and 4Au + 4Eu, seen in infrared spectra alone.", "Only a few kinds of bond are examined in naming a mode's motion, so it may also stretch others.", "The lines are at their harmonic, transverse frequencies. Stability away from Γ wasn't calculated. Intensities are areas, averaged over directions and for a mole of the formula as it's written. A relative one has the largest as 100, and is null where symmetry forbids the line. Brackets give the direction of the field that is absorbed. Only the main shares of the kinetic energy are given.", "The values leave out spin–orbit coupling.", "The remaining notes are on the crystal's structure and ground state.", "Without spin–orbit coupling, a narrow gap in r²SCAN+rVV10 of a compound of Sb, Te, Hg or Tl can be too wide as well as too narrow.", "With spin–orbit coupling a gap in r²SCAN+rVV10 is usually too narrow, so it needn't be nearer the real one than the gap without."], "values": {"infrared_active_lines": 8, "strongest_line_cm-1": 110, "its_intensity_km_per_mol": 359, "total_intensity_km_per_mol": 772, "highest_polar_longitudinal_frequency_cm-1": 240, "lines": [{"frequency_cm-1": 38, "symmetry": "Ag", "relative_intensity": null, "raman_active": true, "kinetic_energy": "Te 54%, In 46%"}, {"frequency_cm-1": 58, "symmetry": "Eg", "relative_intensity": null, "raman_active": true, "kinetic_energy": "Te 73%, In 18%", "motion": "turns Ge₂Te₆ groups"}, {"frequency_cm-1": 61, "symmetry": "Au (∥ c)", "relative_intensity": 0, "raman_active": false, "kinetic_energy": "Ge 52%, Te 28%, In 21%", "motion": "bends Ge₂Te₆ groups"}, {"frequency_cm-1": 72, "symmetry": "Eu (⊥ c)", "relative_intensity": 13, "raman_active": false, "kinetic_energy": "Te 64%, In 26%", "motion": "bends Ge₂Te₆ groups"}, {"frequency_cm-1": 77, "symmetry": "Eg", "relative_intensity": null, "raman_active": true, "kinetic_energy": "Te 70%, In 23%", "motion": "bends Ge₂Te₆ groups"}, {"frequency_cm-1": 86, "symmetry": "Eu (⊥ c)", "relative_intensity": 27, "raman_active": false, "kinetic_energy": "Te 79%, In 18%", "motion": "bends Ge₂Te₆ groups"}, {"frequency_cm-1": 93, "symmetry": "Au (∥ c)", "relative_intensity": 0, "raman_active": false, "kinetic_energy": "Te 100%", "motion": "bends Ge₂Te₆ groups"}, {"frequency_cm-1": 97, "symmetry": "Eg", "relative_intensity": null, "raman_active": true, "kinetic_energy": "Te 81%", "motion": "bends Ge₂Te₆ groups"}, {"frequency_cm-1": 110, "symmetry": "Eu (⊥ c)", "relative_intensity": 100, "raman_active": false, "kinetic_energy": "Te 61%, In 36%", "motion": "stretches In–Te"}, {"frequency_cm-1": 111, "symmetry": "Ag", "relative_intensity": null, "raman_active": true, "kinetic_energy": "Te 100%", "motion": "bends Ge₂Te₆ groups"}, {"frequency_cm-1": 119, "symmetry": "Ag", "relative_intensity": null, "raman_active": true, "kinetic_energy": "In 54%, Te 46%", "motion": "stretches In–Te"}, {"frequency_cm-1": 124, "symmetry": "Eg", "relative_intensity": null, "raman_active": true, "kinetic_energy": "Te 50%, In 50%", "motion": "stretches In–Te"}, {"frequency_cm-1": 136, "symmetry": "Ag", "relative_intensity": null, "raman_active": true, "kinetic_energy": "Te 97%", "motion": "stretches Ge–Te symmetrically"}, {"frequency_cm-1": 148, "symmetry": "Au (∥ c)", "relative_intensity": 5, "raman_active": false, "kinetic_energy": "Te 63%, In 33%", "motion": "stretches In–Te"}, {"frequency_cm-1": 180, "symmetry": "Au (∥ c)", "relative_intensity": 10, "raman_active": false, "kinetic_energy": "Te 43%, Ge 31%, In 26%", "motion": "stretches In–Te"}, {"frequency_cm-1": 231, "symmetry": "Eg", "relative_intensity": null, "raman_active": true, "kinetic_energy": "Ge 73%, Te 26%", "motion": "stretches Ge–Te antisymmetrically"}, {"frequency_cm-1": 234, "symmetry": "Eu (⊥ c)", "relative_intensity": 59, "raman_active": false, "kinetic_energy": "Ge 71%, Te 29%", "motion": "stretches Ge–Te antisymmetrically"}, {"frequency_cm-1": 283, "symmetry": "Ag", "relative_intensity": null, "raman_active": true, "kinetic_energy": "Ge 96%", "motion": "stretches Ge–Ge"}]}, "structure": {"cell": {"a": 7.144, "c": 21.591}, "sites": [["In", "6c", 0, 0, 0.1664], ["Ge", "6c", 0, 0, 0.4442], ["Te", "18f", 0.0012, 0.348, 0.4119]], "relaxed_in": "r²SCAN+rVV10", "starting_structure": "a calculated one from the Open Quantum Materials Database"}, "ground_state": {"method": "r²SCAN+rVV10", "program": "dft", "energy_above_hull_meV_per_atom": 0, "magnetic_order": "none"}, "notes_on_the_results": {"notes": ["The Born charges, as means over directions and each element's atoms, are 3.71 for In, 1.64 for Ge and −1.78 for Te. A line's dipole needn't follow from the mean Born charges, since their principal values run from 2.17 to 4.48 for In, from 0.40 to 2.25 for Ge and from −2.45 to −0.84 for Te."]}, "run_times": {"this_property": ["r²SCAN+rVV10 finite-difference Γ-point phonons with their ground state (10 atoms, 81 k-points): 65 s on 16 vCPUs (AMD EPYC).", "r²SCAN DFPT permittivity and Born charges with their ground state (10 atoms, 81 k-points, 9×9×9 k-mesh for the density and further k-points of its own for the field's response): 2.2 min on 16 vCPUs (AMD EPYC).", "Together these used 53 vCPU-minutes."]}}